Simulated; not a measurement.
{"formula": "Zr2RuPtBi2", "space_group": "I-42d", "property": "quasiparticle band gap", "method": {"name": "G₀W₀ from r²SCAN, without phonons or spin–orbit coupling, but for the values that name the coupling", "program": "dft", "known_error": "In our tests on nine simple compounds of Tl, Pb or Bi, G₀W₀ from r²SCAN was 0.3 eV too wide on average with spin–orbit coupling."}, "notes": ["For the gap with spin–orbit coupling, each band edge is moved as the coupling moves it in r²SCAN.", "The DFT code gives the quasiparticle levels, and our own scripts extrapolate them in plane waves and k-points and interpolate them onto a denser mesh of k-points.", "Coordinates of k are in the reciprocal axes of the conventional cell."], "caution": "Some of these results are doubtful; see the notes after them.", "structure": {"cell": {"a": 6.461, "c": 12.878}, "sites": [["Zr", "8d", 0.2462, 0.25, 0.125], ["Ru", "4a", 0, 0, 0], ["Pt", "4b", 0, 0, 0.5], ["Bi", "8d", 0.7591, 0.25, 0.125]], "relaxed_in": "r²SCAN", "starting_structure": "a calculated one from the Open Quantum Materials Database"}, "values": {"band_gap_eV": 0.96, "gap_type": "direct, or nearly so", "valence_top_at": "Γ", "conduction_bottom_at": "Γ", "least_direct_gap_eV": 0.96, "numerical_error_eV": 0.06, "quasiparticle_weight_at_valence_top": 0.76, "quasiparticle_weight_at_conduction_bottom": 0.8, "gap_between_the_same_states_in_r²SCAN_eV": 0.88, "gap_between_the_same_states_with_bare_exchange_eV": 4.7, "band_gap_with_spin_orbit_eV": 0.88, "least_direct_gap_with_spin_orbit_eV": 0.88}, "ground_state": {"method": "r²SCAN", "program": "dft", "energy_above_hull_meV_per_atom": 0, "band_gap_eV": 0.88, "band_gap_with_spin_orbit_eV": 0.8, "magnetic_order": "none"}, "notes_on_the_results": {"notes": ["Other k-points, in another valley or along a flat band, lie so near an edge in energy that whether the gap is direct is too close to tell. Taken at face value, the valence band is about as high at the zone-boundary point k = (0.5, 0.5, 0) as at Γ.", "On 64 k-points, with the screening and the empty bands cut off at 100 eV, G₀W₀'s gap is an unconverged 1.04 eV. Extrapolating the mesh, from 27 and 64 points, changes that by 0.00 eV. Extrapolating the basis, by runs with harder PAW files and cutoffs of up to 260 eV on a coarser mesh, and by a remainder that is fitted to higher cutoffs in small cells, changes it by −0.08 eV. The numerical error is about ±0.06 eV, mostly from the basis.", "With the coupling, r²SCAN's least direct gap is 0.80 eV. Its bands are taken not to be inverted, since the states on the gap's two sides don't exchange their weights on the elements."]}, "run_times": {"this_property": ["G₀W₀@r²SCAN quasiparticle energies with their ground state, 3 runs (12 atoms): from 28 s (3×3×3 k-mesh, 698 bands, 100 eV screening cutoff) to 57 s (4×4×4 k-mesh, 698 bands, 100 eV screening cutoff) on 16 vCPUs, summing to 2.1 min.", "G₀W₀@r²SCAN quasiparticle energies with their ground state, 3 runs (12 atoms, 4 k-points): from 18 s (698 bands, 100 eV screening cutoff) to 51 s (1,398 bands, 165 eV screening cutoff) on 4 vCPUs (Intel Xeon), summing to 99 s.", "r²SCAN single point with band energies, 2 runs (12 atoms): 21 s (75 k-points, bands at 9 k-points) and 26 s (5×5×5 k-mesh, bands at 11 k-points) on 4 vCPUs (Intel Xeon).", "r²SCAN+SOC single point with band energies, 2 runs (12 atoms, 75 k-points): 12 s (bands at 9 k-points) and 22 s (with a search for the band edges over many further k-points) on 16 vCPUs (AMD EPYC).", "Together these used 52 vCPU-minutes."]}}